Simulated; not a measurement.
{"formula": "SrSnO3", "space_group": "Pnma", "property": "Seebeck coefficient against doping and temperature", "of": {"carriers": "electrons"}, "method": {"name": "Boltzmann equation at a constant relaxation time, on HSE06's bands with spin–orbit coupling, as our own script fitted them to its levels and r²SCAN's", "program": "The DFT code and BoltzTraP2 26.3.1", "known_error": "In our only tests with gaps over 1 eV in r²SCAN, on three oxides and TiCoSb, whose gaps reach 2.2 eV, it fell short of all 14 measured coefficients, typically by a third. Our checks add no k-points between the lines that a note describes, so a value can occasionally be off by several times what they show, above all where many bands cross near an edge, as in a supercell."}, "notes": ["Each mass is that of one parabolic band with as many electrons and the same conductivity or Seebeck coefficient.", "The values without an axis are for grains of all orientations side by side.", "While one sign of carrier conducts, the coefficient depends on how the relaxation time changes with energy, and not on its length. The second set of values has scattering in proportion to the density of states, which in doped crystals missed measurements by more, nearly always falling short, and sometimes had the wrong sign.", "The highest power factor is sought among the dopings of 10¹⁷ to 10²¹ per cm³ that give the coefficient the carriers' own sign, and leave the Fermi level within 0.5 eV of the gap.", "Doping only moves the Fermi level in the static crystal's bands, which is crude at 10²¹ per cm³. Phonon drag and polarons are left out, and whether the crystal can be so doped or so heated isn't calculated.", "The remaining notes are on the crystal's structure and ground state.", "The gap in r²SCAN is typically 20 to 30% too narrow, by our tests."], "structure": {"cell": {"a": 5.73, "b": 8.087, "c": 5.721}, "sites": [["Sr", "4c", 0.0268, 0.25, 0.4944], ["Sn", "4a", 0, 0, 0], ["O", "4c", 0.4865, 0.25, 0.5673], ["O", "8d", 0.2178, 0.5354, 0.7174]], "relaxed_in": "r²SCAN", "starting_structure": "a measured one from the Crystallography Open Database"}, "values": {"net_doping_per_cm3": [1e+18, 1e+19, 1e+20, 1e+21], "seebeck_coefficient_microvolt_per_K": {"300 K": [-353, -169, -48, null], "600 K": [-443, -250, -90, null], "900 K": [-496, -301, -126, null]}, "seebeck_coefficient_with_scattering_by_density_of_states_microvolt_per_K": {"300 K": [-308, null, -30, null], "600 K": [-397, -206, -61, null], "900 K": [-449, -254, -89, null]}, "seebeck_coefficient_by_axis_microvolt_per_K": {"a": {"300 K": [null, null, null, null], "600 K": [-443, -250, -90, null], "900 K": [-496, -300, -126, null]}, "b": {"300 K": [null, null, null, null], "600 K": [null, null, null, null], "900 K": [null, null, -126, null]}, "c": {"300 K": [null, null, null, null], "600 K": [null, -251, null, null], "900 K": [-497, -302, -127, null]}}, "conductivity_over_relaxation_time_1e18_per_ohm_m_s": {"300 K": [0.083, null, null, null], "600 K": [null, null, null, null], "900 K": [null, null, 7.7, null]}, "conductivity_over_relaxation_time_by_axis_1e18_per_ohm_m_s": {"a": {"300 K": [null, null, null, null], "600 K": [0.088, 0.88, 8.4, null], "900 K": [0.086, 0.86, 8.3, null]}, "b": {"300 K": [0.082, 0.8, null, null], "600 K": [null, null, null, null], "900 K": [null, null, 7.5, null]}, "c": {"300 K": [null, null, null, null], "600 K": [null, 0.76, null, null], "900 K": [0.075, 0.74, 7.3, null]}}, "fermi_level_above_the_conduction_band_bottom_eV": {"300 K": [-0.04, 0.04, 0.22, null], "600 K": [-0.14, 0.0, 0.21, null], "900 K": [-0.25, -0.06, 0.2, null]}, "conductivity_mass_in_electron_masses": {"300 K": [0.34, null, null, null], "600 K": [null, null, null, null], "900 K": [null, null, 0.37, null]}, "seebeck_mass_in_electron_masses": {"300 K": [0.33, 0.34, 0.34, null], "600 K": [0.34, 0.34, 0.34, null], "900 K": [0.34, 0.34, 0.35, null]}, "highest_power_factor_over_relaxation_time_1e10_W_per_m_K2_s": {"300 K": null, "600 K": null, "900 K": null}, "doping_at_that_power_factor_per_cm3": {"300 K": null, "600 K": null, "900 K": null}, "seebeck_coefficient_at_that_power_factor_microvolt_per_K": {"300 K": null, "600 K": null, "900 K": null}, "gap_of_these_bands_eV": 3.54}, "ground_state": {"method": "r²SCAN", "program": "dft", "energy_above_hull_meV_per_atom": 0, "magnetic_order": "none"}, "notes_on_the_results": {"notes": ["The bands are r²SCAN's, corrected by a fit to HSE06's own levels at 50 k-points. Near the edges the fit misses a point that is left out of it by about 9 meV, on average.", "The bands have a gap of 3.54 eV, against a gap of 2.63 eV in r²SCAN with spin–orbit coupling.", "Within 0.3 eV of their bottom, the conduction bands have minima at Γ (one valley).", "The sums count the calculated bands' states within 1.2 eV of the band edges, with BoltzTraP2's limit on the Fermi function's argument (fd._FD_XMAX) set to 60. For the second set, our script finds the mean squared velocity at each energy in bins of 0.005 meV, on up to eight randomly shifted k-meshes.", "BoltzTraP2 interpolated the bands from 428 k-points that symmetry leaves distinct, and misses further points near the edges by about 2 meV. The crystal's lattice planes lie up to 8.1 Å apart, so each k-point near a band edge was put on a line of 12 across the zone, at right angles to those planes. As a check, the sums were repeated with lines of half as many, and with a Fourier series that is smoother from one line to the next, each time with other random shifts. That changes the given tables of Seebeck coefficients and conductivities by 5% or less, with a coefficient's size taken as at least 86 μV/K and at most 500. Any that it changes by over 5%, or doesn't give, is null, as is an axis's coefficient wherever its conductivity is. So is any mass or power factor that rests on one, or itself changes by over 10%, or whose best doping isn't settled.", "A Seebeck coefficient is also null where the Fermi level would lie over 0.5 eV beyond the gap, which wasn't calculated."]}, "run_times": {"this_property": ["r²SCAN+SOC single point with band energies, 9 runs (20 atoms, 36 k-points): from 14 s (bands at 8 k-points) to 1.9 min (bands at 90 k-points) on 16 vCPUs, summing to 7.0 min.", "Gaussian-process model of a hybrid's correction to the bands, 4 runs: 1 to 2 s each on 4 vCPUs (AMD EPYC), summing to 7 s.", "HSE06+SOC single point with band energies, 4 runs (20 atoms, 18 k-points, light settings): from 81 s (bands at 9 k-points) to 86 s (bands at 12 k-points) on 32 vCPUs (AMD EPYC), summing to 5.6 min.", "BoltzTraP2, band interpolation and Boltzmann transport, 3 runs (20 atoms, 19 bands): from 35 s (268 irreducible k-points) to 39 s (428 irreducible k-points) on 4 vCPUs (AMD EPYC), summing to 1.8 min.", "BoltzTraP2, band interpolation and search for valleys (20 atoms, 19 bands, 162 irreducible k-points): 4 s on 4 vCPUs (AMD EPYC).", "Together these used 5.0 vCPU-hours."]}}